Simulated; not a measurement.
{"formula": "AgH2F3", "space_group": "C2/c", "property": "effective masses", "method": {"name": "r²SCAN without spin–orbit coupling or phonons, as the bare bands' conductivity masses, averaged over each edge's carriers at 300 K", "program": "The DFT code and BoltzTraP2 26.3.1", "known_error": "We have no test on bands as narrow as its holes', whose masses depend strongly on the functional, and whose real carriers often hop as small polarons, while in our tests the electrons' masses of 12 semiconductors were 8% off HSE06's."}, "notes": ["A carrier's mass is the harmonic mean over directions.", "The distance to the next band is the least at one k-point, among the states within 0.1 eV of the edge.", "Values are capped at 50 mₑ. A heavier mass is only rough, and the interpolation's noise can make it far too light.", "Coordinates of k are in the reciprocal axes of the conventional cell.", "The remaining notes are on the crystal's structure and ground state.", "r²SCAN puts Cu's and Ag's filled d levels too high, so such a compound's gap is typically 1 to 2 eV too narrow, and can close."], "caution": "The crystal's structure or ground state is in some doubt; see the notes after the results.", "values": {"electron_mass_mₑ": 0.56, "electron_masses_by_direction_mₑ": {"at 4° from the normal to the bc plane": 0.51, "along b": 0.53, "at 4° from c": 0.65}, "electron_density_of_states_mass_mₑ": 0.56, "effective_density_of_conduction_states_at_300_K_per_cm3": 1e+19, "conduction_bottom_at": "Γ", "distance_to_the_next_conduction_band_eV": 3.91, "hole_mass_mₑ": 8.4, "hole_masses_by_direction_mₑ": {"at 12° from the normal to the bc plane": 5.7, "along b": 5.8, "at 12° from c": "over 50"}, "hole_density_of_states_mass_mₑ": 16, "effective_density_of_valence_states_at_300_K_per_cm3": 1.5e+21, "valence_top_at": "zone-boundary point k = (1, 0, 0)", "distance_to_the_next_valence_band_eV": 0.0}, "structure": {"cell": {"a": 8.124, "b": 5.991, "c": 5.574, "beta": 115.6}, "sites": [["Ag", "4e", 0, 0.1251, 0.25], ["H", "8f", 0.1335, 0.423, 0.8011], ["F", "4e", 0, 0.7198, 0.25], ["F", "8f", 0.2202, 0.4473, 0.3233]], "relaxed_in": "r²SCAN", "starting_structure": "a calculated one from the Alexandria database"}, "ground_state": {"method": "r²SCAN", "program": "dft", "energy_above_hull_meV_per_atom": 15, "magnetic_order": "none"}, "notes_on_the_results": {"notes": ["Holes, whose edge lies at the zone-boundary point k = (1, 0, 0): 5.70 mₑ at 12° from the normal to the bc plane, 5.85 along b and 110 at 12° from c, with a harmonic mean of 8.43. Their density-of-states mass, with all bands and valleys, is 15.5 mₑ. At the edge's own wavevector, the next band lies 0.09 eV lower. Among the states within 0.1 eV of the edge, that vertical distance falls to zero.", "The remaining notes are on the crystal's structure and ground state.", "The crystal's relaxation moved far from the starting structure."]}, "run_times": {"this_property": ["r²SCAN single point with band energies, 2 runs (12 atoms, 80 k-points): 6 s (bands at 1 k-point) and 11 s (bands at 116 k-points) on 4 vCPUs (Intel Xeon).", "r²SCAN single point with band energies, 4 runs (12 atoms, 80 k-points): from 6 s to 13 s (both of those: bands at 320 k-points) on 16 vCPUs (Intel Xeon), summing to 35 s.", "BoltzTraP2, band interpolation and Boltzmann transport (12 atoms, 7 bands, 527 irreducible k-points): 9 s on 4 vCPUs (AMD EPYC).", "Together these used 11 vCPU-minutes."]}}